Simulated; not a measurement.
{"material": "amorphous SiO₂/largely crystalline HfO₂ with an oxide layer of 75% Ag and 25% C", "family": "dipole layers between amorphous silica and largely crystalline hafnia", "design": {"dopant": "C", "codopant": "Ag", "share": 75}, "added_cations_1e14_per_cm2": {"Ag": 5.44, "C": 1.81}, "method": "Learned potentials made this structure. NEP89 quenched the two films, and PET-MAD relaxed them, and then, with every mass set to 25 u, melted the middle of the stack at 5000 K, held it at 3200 K for 4.5 ps, cooled it to 1400 K in 9 ps and then to 100 K, and relaxed it. r²SCAN at 500 eV (PAW, Γ point, dipole correction) then relaxed it for up to 12 steps, towards 0.12 eV/Å. Atoms tagged 0 stayed where the potentials put them, and those tagged 2 moved as one body. The undoped stacks' and crystalline oxides' values were calculated beforehand in the DFT code, with the same PAW files. A threshold shift is the vacuum step of a blank, which is the same stack with a layer of HfO₂, less this stack's. In trials with C alone, no chain of bonds joined the silica to the hafnia in 12 of 16 cells. The shift of such a cell is that of two separate faces with the oxide between them, and not of a bonded gate stack. About half of the carbon was free CO₂.", "check_against_measurements": "This method missed its check: for six elements, differences between mean shifts were 0.32 V off, where 0.25 was allowed and predicting no change gives 0.44. That supports a large change's direction, and not its size. The other quantities are unchecked. No measured shift was compared for Ag. No measured shift was compared for C.", "limits": "There is no silicon channel, gate metal or fixed charge, and the layer was put at the interface by hand. The potentials have no explicit long-range electrostatics. PET-MAD's energies favour large dipoles more than r²SCAN's do, so it probably exaggerates differences between layers. The slab's free faces can set its gap. The melt's height is fixed by an assumed volume for each oxide, which the added thickness mostly repeats.", "note": "This is one small glass. Its step scatters from glass to glass by 0.6 to 1.2 V, depending on the layer, so only the mean of many is a prediction. A state's shares are as the DFT code divides it among the atoms, and another division would give other shares.", "zero_of_the_shifts": "The blank only adds HfO₂ to HfO₂, which should shift nothing, yet its vacuum step lies 0.26 ± 0.05 V from that of the stack with no layer, for an unknown cause. So the zero of these shifts is unsure by about that much, and those from the blank were mostly more negative than the measured ones.", "threshold_shift_of_all_cells_V": {"mean": -0.906, "standard_error": 0.093, "cells": 125, "mean_from_the_stack_with_no_layer": -0.631}, "r2SCAN": {"vacuum_step_hafnia_less_silica_eV": -0.504, "slab_gap_eV": 2.896, "highest_filled_state_shares": {"O": 0.38, "Si": 0.0, "Hf": 0.02, "Ag": 0.59, "C": 0.0}, "lowest_empty_state_shares": {"O": 0.44, "Si": 0.03, "Hf": 0.07, "Ag": 0.45, "C": 0.01}, "threshold_shift_V": -1.273, "largest_force_left_eV_per_angstrom": 0.115, "dopants": {"Ag": {"effective_coordination_number": 3.35, "oxygen_bond_angstrom": 2.348, "share_of_its_oxygens_on_Si": 0.56, "share_of_its_oxygens_on_Hf": 0.61}, "C": {"effective_coordination_number": 2.89, "oxygen_bond_angstrom": 1.277, "share_of_its_oxygens_on_Si": 0.33, "share_of_its_oxygens_on_Hf": 0.33}}, "Si_O_Si_bridges": 42, "oxygens_on_one_Si": 12, "O_O_bonds": 0}, "structure_from_the_learned_potentials": {"cell_angstrom": [10.5, 10.5, 29.0], "elements": "O O Si O Si Si Si O O O O Si O O O O O O O Si O Si O Si O Si Si O O Si O Si O O O O O Si O O Si O Si Si O O Si O O O O Si Si O O O Si O Si O O O O O O O O Si O Si Si O O O O O Hf O O Hf Hf Hf O O Hf O O O O O Hf O O Hf Hf Hf Hf O O O O O Hf O Hf O O O Hf O O O O O O O Hf Hf Hf Hf Hf O Hf Hf O O O O O O Hf O O Hf O O O Hf O O Hf O O O Ag Ag C O O O Ag O O C Ag O Ag O Ag", "tags": "101011100100100101101010100100100100001110111010000001001110011101100010112121111111211222211212121111211221211222221111112121111111211112211111111111111111111", "positions_angstrom": [[3.452, 1.447, 9.931], [4.858, 1.587, 7.516], [4.993, 6.855, 9.382], [4.294, 5.002, 6.594], [1.573, 4.563, 12.226], [3.298, 2.343, 11.308], [0.914, 8.358, 13.751], [9.667, 4.363, 5.998], [8.791, 8.791, 8.142], [3.083, 5.126, 12.625], [9.619, 6.216, 7.662], [8.195, 3.984, 6.619], [4.281, 5.943, 10.482], [8.882, 0.385, 5.047], [7.023, 5.058, 6.263], [0.72, 5.718, 11.466], [2.601, 3.229, 5.782], [1.975, 3.318, 11.166], [7.197, 2.05, 9.994], [2.325, 1.642, 5.883], [1.556, 6.951, 14.246], [7.65, 1.052, 5.893], [2.043, 9.482, 13.365], [9.894, 7.629, 8.398], [3.111, 1.292, 12.503], [5.708, 5.776, 6.851], [1.197, 8.036, 6.122], [8.032, 3.946, 12.943], [0.794, 8.129, 7.72], [0.125, 5.529, 6.568], [5.959, 8.05, 9.989], [8.999, 10.402, 8.147], [2.305, 1.253, 7.486], [5.889, 5.47, 12.469], [0.942, 1.291, 5.14], [7.701, 0.554, 7.445], [5.988, 5.991, 8.438], [3.509, 1.893, 8.393], [0.606, 3.913, 13.327], [8.55, 6.345, 11.96], [4.488, 4.976, 11.789], [0.524, 9.231, 5.27], [7.461, 5.113, 12.038], [2.011, 0.652, 13.556], [2.774, 5.023, 15.715], [8.339, 3.732, 8.216], [2.351, 6.578, 15.643], [3.242, 3.494, 8.403], [4.696, 9.592, 6.959], [5.389, 7.23, 6.189], [7.774, 2.646, 5.84], [4.857, 0.524, 6.258], [4.173, 8.086, 6.867], [7.297, 4.648, 10.47], [3.883, 7.493, 8.36], [3.593, 0.827, 5.274], [8.114, 3.417, 9.819], [2.564, 0.966, 15.04], [10.028, 6.821, 11.485], [1.544, 5.079, 7.228], [6.196, 0.616, 5.36], [9.472, 3.132, 10.666], [4.558, 3.372, 11.437], [9.98, 7.42, 9.983], [0.556, 6.672, 5.501], [9.185, 0.403, 9.669], [10.49, 8.932, 14.971], [10.387, 0.167, 5.627], [2.803, 8.039, 6.006], [2.924, 4.26, 6.998], [7.908, 0.762, 10.67], [10.269, 0.291, 7.237], [5.073, 2.815, 20.68], [8.54, 1.067, 21.208], [6.131, 4.57, 22.129], [1.272, 6.885, 16.888], [1.856, 6.316, 23.106], [5.08, 6.304, 20.675], [8.933, 2.36, 14.886], [1.938, 6.443, 19.088], [7.277, 6.153, 17.069], [9.523, 2.581, 12.999], [3.52, 7.702, 15.704], [8.476, 8.103, 21.079], [9.541, 1.068, 22.884], [8.533, 4.541, 21.164], [3.058, 1.08, 19.226], [6.129, 1.07, 22.136], [8.327, 2.818, 23.231], [3.185, 8.068, 23.067], [7.019, 6.322, 21.511], [4.504, 10.007, 17.148], [3.163, 4.303, 19.281], [1.856, 9.814, 23.11], [4.152, 8.077, 21.237], [7.019, 2.819, 21.511], [1.55, 2.797, 19.297], [8.325, 6.312, 23.226], [5.7, 5.003, 17.055], [6.389, 7.831, 18.343], [0.491, 0.865, 19.877], [2.143, 2.792, 17.393], [9.543, 4.568, 22.871], [7.635, 6.465, 14.959], [3.317, 1.045, 16.885], [3.181, 1.066, 23.057], [0.104, 2.81, 22.168], [6.132, 7.692, 15.918], [7.019, 9.82, 21.514], [7.887, 6.181, 19.39], [2.571, 6.369, 21.123], [8.324, 9.814, 23.237], [0.103, 6.315, 22.17], [0.103, 9.814, 22.179], [6.128, 8.07, 22.138], [0.816, 4.563, 23.944], [4.112, 4.544, 21.187], [4.121, 1.075, 21.202], [4.566, 8.104, 17.452], [9.056, 4.386, 19.102], [3.852, 4.275, 17.258], [7.747, 2.753, 19.521], [9.541, 8.068, 22.88], [8.234, 8.282, 18.983], [3.183, 4.57, 23.056], [3.288, 8.315, 19.275], [0.587, 8.128, 19.114], [2.626, 9.814, 21.275], [9.359, 10.02, 17.883], [4.688, 2.486, 16.702], [0.161, 8.611, 16.954], [5.064, 9.827, 20.722], [0.816, 1.068, 23.953], [9.038, 1.1, 19.255], [0.59, 4.873, 19.324], [1.651, 10.004, 17.383], [8.525, 4.632, 17.234], [1.855, 2.815, 23.104], [0.815, 8.062, 23.951], [7.514, 10.073, 19.566], [1.76, 9.867, 19.387], [3.549, 6.304, 17.918], [10.104, 2.684, 18.51], [2.544, 2.793, 21.223], [6.957, 2.961, 16.029], [4.4, 8.688, 13.764], [5.934, 9.142, 10.754], [0.532, 1.15, 13.207], [6.797, 8.267, 13.866], [5.098, 9.384, 11.593], [0.553, 3.18, 15.733], [6.962, 9.916, 10.451], [8.944, 7.542, 17.253], [6.862, 7.483, 14.846], [9.108, 0.808, 16.184], [8.378, 0.962, 12.179], [0.592, 2.331, 9.354], [10.46, 8.048, 12.473], [8.556, 9.696, 13.583]]}, "structure_after_r2SCAN": {"cell_angstrom": [10.5, 10.5, 29.0], "elements": "O O Si O Si Si Si O O O O Si O O O O O O O Si O Si O Si O Si Si O O Si O Si O O O O O Si O O Si O Si Si O O Si O O O O Si Si O O O Si O Si O O O O O O O O Si O Si Si O O O O O Hf O O Hf Hf Hf O O Hf O O O O O Hf O O Hf Hf Hf Hf O O O O O Hf O Hf O O O Hf O O O O O O O Hf Hf Hf Hf Hf O Hf Hf O O O O O O Hf O O Hf O O O Hf O O Hf O O O Ag Ag C O O O Ag O O C Ag O Ag O Ag", "tags": "101011100100100101101010100100100100001110111010000001001110011101100010112121111111211222211212121111211221211222221111112121111111211112211111111111111111111", "positions_angstrom": [[3.463, 1.465, 9.93], [4.858, 1.587, 7.516], [5.007, 6.876, 9.375], [4.294, 5.002, 6.594], [1.598, 4.597, 12.209], [3.333, 2.411, 11.274], [1.027, 8.439, 13.626], [9.667, 4.363, 5.998], [8.791, 8.791, 8.142], [3.106, 5.144, 12.606], [9.619, 6.216, 7.662], [8.195, 3.984, 6.619], [4.289, 5.992, 10.483], [8.882, 0.385, 5.047], [7.023, 5.058, 6.263], [0.741, 5.741, 11.439], [2.601, 3.229, 5.782], [1.994, 3.362, 11.134], [7.195, 2.063, 9.974], [2.325, 1.642, 5.883], [1.711, 7.054, 14.11], [7.65, 1.052, 5.893], [2.114, 9.578, 13.191], [9.894, 7.629, 8.398], [3.181, 1.383, 12.48], [5.708, 5.776, 6.851], [1.197, 8.036, 6.122], [8.045, 3.99, 12.926], [0.794, 8.129, 7.72], [0.125, 5.529, 6.568], [5.992, 8.063, 9.955], [8.999, 10.402, 8.147], [2.305, 1.253, 7.486], [5.909, 5.519, 12.455], [0.942, 1.291, 5.14], [7.701, 0.554, 7.445], [5.988, 5.991, 8.438], [3.509, 1.893, 8.393], [0.629, 3.957, 13.314], [8.573, 6.374, 11.915], [4.511, 5.02, 11.778], [0.524, 9.231, 5.27], [7.478, 5.157, 12.021], [2.043, 0.726, 13.468], [3.08, 5.23, 15.53], [8.339, 3.732, 8.216], [2.559, 6.75, 15.494], [3.242, 3.494, 8.403], [4.696, 9.592, 6.959], [5.389, 7.23, 6.189], [7.774, 2.646, 5.84], [4.857, 0.524, 6.258], [4.173, 8.086, 6.867], [7.295, 4.669, 10.458], [3.883, 7.493, 8.36], [3.593, 0.827, 5.274], [8.105, 3.433, 9.817], [2.566, 1.05, 14.95], [10.054, 6.846, 11.471], [1.544, 5.079, 7.228], [6.196, 0.616, 5.36], [9.464, 3.157, 10.668], [4.596, 3.429, 11.382], [10.001, 7.439, 9.971], [0.556, 6.672, 5.501], [9.199, 0.426, 9.66], [10.668, 9.051, 14.867], [10.387, 0.167, 5.627], [2.803, 8.039, 6.006], [2.924, 4.26, 6.998], [7.913, 0.783, 10.659], [10.269, 0.291, 7.237], [5.32, 3.036, 20.489], [8.774, 1.284, 21.027], [6.374, 4.794, 21.944], [1.481, 7.002, 16.754], [2.099, 6.54, 22.921], [5.328, 6.526, 20.49], [8.918, 2.384, 14.807], [2.21, 6.627, 18.918], [7.506, 6.304, 16.884], [9.539, 2.623, 12.94], [3.633, 7.966, 15.541], [8.711, 8.329, 20.889], [9.784, 1.291, 22.698], [8.774, 4.771, 20.986], [3.281, 1.271, 19.041], [6.372, 1.293, 21.951], [8.57, 3.041, 23.045], [3.429, 8.292, 22.882], [7.262, 6.546, 21.326], [4.722, 10.227, 16.943], [3.406, 4.532, 19.107], [2.1, 10.037, 22.924], [4.401, 8.3, 21.058], [7.263, 3.042, 21.326], [1.784, 3.017, 19.142], [8.568, 6.536, 23.041], [5.989, 5.091, 16.981], [6.602, 8.036, 18.116], [0.724, 1.085, 19.723], [2.362, 3.011, 17.241], [9.786, 4.792, 22.686], [7.812, 6.604, 14.762], [3.455, 1.209, 16.729], [3.425, 1.29, 22.872], [0.348, 3.034, 21.982], [6.241, 7.761, 15.708], [7.263, 10.044, 21.329], [8.107, 6.393, 19.213], [2.827, 6.58, 20.95], [8.568, 10.038, 23.051], [0.347, 6.539, 21.985], [0.346, 10.037, 21.994], [6.372, 8.293, 21.952], [1.06, 4.787, 23.758], [4.364, 4.768, 21.016], [4.365, 1.299, 21.019], [4.771, 8.324, 17.256], [9.308, 4.602, 18.921], [4.104, 4.465, 17.088], [7.996, 2.981, 19.346], [9.785, 8.292, 22.694], [8.417, 8.499, 18.789], [3.427, 4.793, 22.87], [3.532, 8.522, 19.097], [0.855, 8.293, 18.974], [2.879, 10.029, 21.101], [9.64, 10.174, 17.797], [4.842, 2.646, 16.457], [0.399, 8.747, 16.841], [5.307, 10.052, 20.542], [1.059, 1.292, 23.768], [9.28, 1.314, 19.085], [0.842, 5.064, 19.199], [1.868, 10.169, 17.251], [8.882, 4.904, 17.042], [2.098, 3.039, 22.919], [1.058, 8.286, 23.766], [7.722, 10.303, 19.378], [1.972, 10.06, 19.252], [3.804, 6.506, 17.715], [10.344, 2.894, 18.333], [2.8, 3.011, 21.047], [6.921, 2.788, 15.738], [4.524, 8.881, 13.633], [5.934, 9.185, 10.668], [0.567, 1.214, 13.08], [6.919, 8.38, 13.668], [5.038, 9.481, 11.423], [0.507, 3.507, 15.772], [7.003, 9.918, 10.424], [9.137, 7.76, 17.068], [6.998, 7.595, 14.646], [9.242, 0.879, 16.106], [8.375, 0.998, 12.161], [0.601, 2.216, 9.464], [10.504, 8.09, 12.42], [8.723, 9.834, 13.688]]}, "run_times": ["melt and quench of 2 cells with the learned potential PET-MAD, 64 runs (159 atoms): 2,135 to 7,452 s each on 4 vCPUs (AMD EPYC, Intel Xeon).", "r²SCAN relaxation, 126 runs (159 atoms): 114 to 886 s each on 16 vCPUs (AMD EPYC, Intel Xeon).", "HSE06 single point, 4 runs (159 atoms): 567 to 666 s each on 16 vCPUs (AMD EPYC, Intel Xeon)."]}